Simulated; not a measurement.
{"formula": "Pb2O3", "space_group": "Pnma", "property": "effective masses", "method": {"name": "r²SCAN without spin–orbit coupling or phonons, as the bare bands' conductivity masses, averaged over each edge's carriers at 300 K", "program": "The DFT code and BoltzTraP2 26.3.1", "known_error": "In our tests against HSE06 with spin–orbit coupling, r²SCAN's mean masses were 8% off for the electrons of 12 semiconductors and 13% off for the holes of nine, which were mostly too light."}, "notes": ["A carrier's mass is the harmonic mean over directions.", "The distance to the next band is the least at one k-point, among the states within 0.1 eV of the edge.", "Coordinates of k are in the reciprocal axes of the conventional cell."], "caution": "The crystal's structure or ground state is in some doubt; see the notes after the results.", "structure": {"cell": {"a": 6.019, "b": 8.48, "c": 5.877}, "sites": [["Pb", "4a", 0, 0, 0], ["Pb", "4c", 0.0369, 0.25, 0.4972], ["O", "4c", 0.4715, 0.25, 0.5945], ["O", "8d", 0.1974, 0.5427, 0.6909]], "relaxed_in": "r²SCAN", "starting_structure": "a calculated one from the Open Quantum Materials Database"}, "values": {"electron_mass_mₑ": 2.0, "electron_masses_by_direction_mₑ": {"along a": 1.6, "along c": 2.2, "along b": 2.6}, "electron_density_of_states_mass_mₑ": 2.6, "effective_density_of_conduction_states_at_300_K_per_cm3": 1.1e+20, "conduction_bottom_at": "Γ", "distance_to_the_next_conduction_band_eV": 0.71, "hole_mass_mₑ": 1.6, "hole_masses_by_direction_mₑ": {"along c": 1.4, "along a": 1.4, "along b": 2.2}, "hole_density_of_states_mass_mₑ": 4.0, "effective_density_of_valence_states_at_300_K_per_cm3": 2e+20, "valence_top_at": "near k = (0.48, 0, 0.25)", "distance_to_the_next_valence_band_eV": 0.0}, "ground_state": {"method": "r²SCAN", "program": "dft", "energy_above_hull_meV_per_atom": 59, "magnetic_order": "none"}, "notes_on_the_results": {"notes": ["The remaining notes are on the crystal's structure and ground state.", "Another structure of this formula, one from the Materials Project in space group P2_1/c, lies 50 meV per atom below the crystal.", "At its size, the gap in r²SCAN is typically 20 to 40% too narrow, by our tests, and can be under half the real one."]}, "run_times": {"this_property": ["r²SCAN single point with band energies, 6 runs (20 atoms, 90 k-points): from 13 s (bands at 45 k-points) to 23 s (bands at 320 k-points) on 16 vCPUs (AMD EPYC), summing to 1.8 min.", "r²SCAN single point with band energies (20 atoms, 90 k-points, bands at 2 k-points): 16 s on 4 vCPUs (AMD EPYC).", "BoltzTraP2, band interpolation and Boltzmann transport (20 atoms, 6 bands, 670 irreducible k-points): 26 s on 4 vCPUs (AMD EPYC).", "Together these used 32 vCPU-minutes."]}}